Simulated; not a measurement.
{"formula": "CaAgAu2", "space_group": "Cmcm", "property": "plasma frequency and Fermi velocity", "method": {"name": "r²SCAN", "program": "The DFT code and BoltzTraP2 26.3.1", "known_error": "In our tests on 28 metals, its plasma frequencies missed the measured ones by 13% in the median and were mostly too high, most of all in the magnets Fe and FeSn, at 1.7 and 2.6 times the measured."}, "notes": ["BoltzTraP2 interpolated the bands from 4191 irreducible k-points. The sums over the Fermi surface are at 300 K, without spin–orbit coupling. The plasma frequency is Drude's, unscreened. All electrons are taken to have one mean free path λ, which isn't calculated. Correlations that make electrons heavier are left out."], "structure": {"cell": {"a": 6.794, "b": 7.477, "c": 6.376}, "sites": [["Ca", "4c", 0, 0.2152, 0.25], ["Ag", "4c", 0, 0.7805, 0.25], ["Au", "8e", 0.2871, 0, 0]], "relaxed_in": "r²SCAN", "starting_structure": "a calculated one from the Alexandria database"}, "values": {"plasma_frequency_eV": 5.63, "rms_fermi_velocity_1e5_m_per_s": 8.93, "resistivity_times_mean_free_path_1e-16_ohm_m2": 14.6, "lowest_plasma_frequency_eV": 5.38, "highest_plasma_frequency_eV": 5.97, "resistivity_times_mean_free_path_along_best_axis_1e-16_ohm_m2": 13.1, "resistivity_times_mean_free_path_along_worst_axis_1e-16_ohm_m2": 16.3}, "ground_state": {"method": "r²SCAN", "program": "dft", "energy_above_hull_meV_per_atom": 61, "magnetic_order": "none"}, "notes_on_the_results": {"notes": ["The plasma frequency is 5.97 eV along a, 5.52 along c and 5.38 along b, with a root mean square of 5.63. On their own k-mesh, these sums have 0.31 states per eV and atom at the Fermi level.", "The resistivity times λ is 13.1 × 10⁻¹⁶ Ω m² along a, 14.6 along c and 16.3 along b, with a harmonic mean of 14.6."]}, "run_times": {"this_property": ["r²SCAN single point with band energies (8 atoms, 300 k-points, bands at 93 k-points): 52 s on 4 vCPUs (Intel Xeon).", "r²SCAN single point with band energies, 12 runs (8 atoms, 300 k-points): from 18 s (bands at 546 k-points) to 73 s (bands at 1,047 k-points) on 16 vCPUs (Intel Xeon), summing to 5.5 min.", "BoltzTraP2, band interpolation and Boltzmann transport, 4 runs (8 atoms, 5 bands): from 8 s (93 irreducible k-points) to 19 s (1,464 irreducible k-points) on 4 vCPUs (AMD EPYC), summing to 50 s.", "BoltzTraP2, band interpolation and Boltzmann transport (8 atoms, 5 bands, 4,191 irreducible k-points): 56 s on 32 vCPUs (Intel Xeon).", "Together these used 2.1 vCPU-hours."]}}